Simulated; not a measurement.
{"formula": "NiMnTe2", "space_group": "P2_1/c", "property": "plasma frequency and Fermi velocity", "method": {"name": "r²SCAN+rVV10", "program": "The DFT code and BoltzTraP2 26.3.1", "known_error": "In our tests on 28 metals, its plasma frequencies missed the measured ones by 13% in the median and were mostly too high, most of all in the magnets Fe and FeSn, at 1.7 and 2.6 times the measured."}, "notes": ["BoltzTraP2 interpolated the bands from 3349 irreducible k-points. The sums over the Fermi surface are at 300 K, without spin–orbit coupling. The plasma frequency is Drude's, unscreened. All electrons are taken to have one mean free path λ, which isn't calculated. Correlations that make electrons heavier are left out.", "These are the figures of the magnetic order that is given, and can change much with that order.", "The remaining notes are on the crystal's structure and ground state.", "r²SCAN+rVV10 can give a metal moments that are too large, or that the real one lacks, and can choose the wrong order."], "values": {"plasma_frequency_eV": 1.9, "rms_fermi_velocity_1e5_m_per_s": 2.74, "resistivity_times_mean_free_path_1e-16_ohm_m2": 39.6, "lowest_plasma_frequency_eV": 1.41, "highest_plasma_frequency_eV": 2.23, "resistivity_times_mean_free_path_along_best_axis_1e-16_ohm_m2": 31.2, "resistivity_times_mean_free_path_along_worst_axis_1e-16_ohm_m2": 66.7, "spin_polarisation_of_current_percent": 59}, "structure": {"cell": {"a": 8.045, "b": 6.313, "c": 7.984, "beta": 117.17}, "sites": [["Ni", "4e", 0.1186, 0.1461, 0.0618], ["Mn", "4e", 0.0229, 0.5274, 0.8067], ["Te", "4e", 0.2175, 0.746, 0.6383], ["Te", "4e", 0.3089, 0.2441, 0.8982]], "relaxed_in": "r²SCAN+rVV10", "starting_structure": "a calculated one from the Alexandria database"}, "ground_state": {"method": "r²SCAN+rVV10", "program": "dft", "energy_above_hull_meV_per_atom": 58, "magnetic_order": "ferrimagnetic"}, "notes_on_the_results": {"notes": ["The plasma frequency is 2.23 eV at 11° from c, 1.97 along b and 1.41 at 11° from the normal to the bc plane, with a root mean square of 1.90.", "The resistivity times λ is 31.2 × 10⁻¹⁶ Ω m² at 12° from c, 34.9 along b and 66.7 at 12° from the normal to the bc plane, with a harmonic mean of 39.6.", "The mean plasma frequency is 1.70 eV for the majority spin and 0.86 eV for the minority spin, which add in squares. In these sums the two spins have 0.32 and 0.09 states per eV and atom, with root-mean-square velocities of 2.78 and 2.61 × 10⁵ m/s. With one relaxation time, the current's spin polarisation is 59%, in favour of the majority spin."]}, "run_times": {"this_property": ["r²SCAN+rVV10 single point with band energies, 22 runs (16 atoms, 256 k-points, spin-polarised): from 40 s (bands at 70 k-points) to 2.2 min (bands at 320 k-points) on 16 vCPUs (AMD EPYC), summing to 34 min.", "BoltzTraP2, band interpolation and Boltzmann transport, 4 runs (16 atoms, 14 bands): from 3 s (70 irreducible k-points) to 9 s (1,212 irreducible k-points) on 4 vCPUs (AMD EPYC), summing to 19 s.", "BoltzTraP2, band interpolation and Boltzmann transport (16 atoms, 14 bands, 3,349 irreducible k-points): 25 s on 32 vCPUs (AMD EPYC).", "Together these used 9.3 vCPU-hours."]}}